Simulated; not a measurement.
{"formula": "LiNpSn2Cl8", "space_group": "P-1", "property": "magnetic ground state among collinear orders", "method": {"name": "r²SCAN+rVV10", "program": "dft", "known_error": "On compounds of Ce, Yb and the actinides in our tests, it told rightly whether a magnet has a net moment or is an antiferromagnet in 29 of 41, and gave moments to 30 of 43 that have no magnetic order."}, "notes": ["The moments are spins alone, and a site's is that within a sphere whose radius is about 0.4 of its atom's shortest bond.", "The values with spin–orbit coupling rest on a further run, with no atom moved and the spins started along c. All the others leave it out. A small change in an actinide's spin doesn't show that the coupling matters little.", "A partly filled 5f shell has several states in r²SCAN, and a calculation can end in one that is up to 0.1 eV per atom above the lowest, with another gap and another ranking of the magnetic orders.", "The moments on neptunium are the spins alone, without the orbital moment, which opposes the spin and is usually as large or larger. The real moments on neptunium, and their order, may be quite different, or they may vanish.", "r²SCAN puts the filled 5f levels of neptunium too high and the empty ones too low, so the real gap may be much wider than r²SCAN's, as it was by 1.5 to 2 eV in our tests of three dioxides."], "caution": "Some of these results are doubtful; see the notes after them.", "values": {"magnetic_order": "ferromagnetic", "kind_of_order_is_decided_in_this_method": false, "net_moment_μB_per_formula_unit": 4.0, "magnetisation_T": 0.14, "site_moments_μB": {"Np": 3.68}, "with_spin_orbit": {"sizes_of_spin_moments_μB": {"Np": 3.55}, "net_spin_moment_μB_per_formula_unit": 3.88}, "without_it_on_the_same_k_points": {"sizes_of_spin_moments_μB": {"Np": 3.68}, "net_spin_moment_μB_per_formula_unit": 4.0}, "list_of_orders": [{"order": "spins opposed in none of the Np–Np pairs at 6.19 Å, all at 6.21 Å and all at 8.67 Å", "energy_meV_per_magnetic_atom": -2.3}, {"order": "spins opposed in all of the Np–Np pairs at 6.19 Å, none at 6.21 Å and all at 8.67 Å", "energy_meV_per_magnetic_atom": -1.9}, {"order": "spins opposed in none of the Np–Np pairs at 6.19 Å, all at 6.21 Å and none at 8.67 Å", "energy_meV_per_magnetic_atom": -1.2}, {"order": "spins opposed in all of the Np–Np pairs at 6.19 Å, all at 6.21 Å and all at 8.67 Å", "energy_meV_per_magnetic_atom": -0.4}, {"order": "parallel spins", "energy_meV_per_magnetic_atom": 0}]}, "structure": {"cell": {"a": 6.212, "b": 6.186, "c": 8.671, "alpha": 89.9, "beta": 88.01, "gamma": 91.56}, "sites": [["Li", "1a", 0, 0, 0], ["Np", "1b", 0, 0, 0.5], ["Sn", "2i", 0.5136, 0.5268, 0.7657], ["Cl", "2i", 0.1733, 0.8386, 0.7639], ["Cl", "2i", 0.2827, 0.869, 0.2658], ["Cl", "2i", 0.2419, 0.3663, 0.5474], ["Cl", "2i", 0.2543, 0.3359, 0.9648]], "relaxed_in": "r²SCAN+rVV10", "starting_structure": "a calculated one from the Alexandria database"}, "ground_state": {"method": "r²SCAN+rVV10", "program": "dft", "energy_above_hull_meV_per_atom": 89}, "notes_on_the_results": {"notes": ["By their coarse meshes of k-points, the list's energies can be several meV off.", "The crystal's relaxation moved far from the starting structure.", "The magnetic order is undecided, since the lowest states are too close to rank with confidence. One of them has opposed spins and no net moment, and the values are for another.", "This is the lowest state found from 12 collinear starts. The list's distances and energies, per Np, are from rougher runs with fewer k-points, on the structure relaxed from parallel spins. With the full k-points, and relaxed only where that promised a gain, the best other state lies 0.1 meV per Np higher. The gap depends on the order: in r²SCAN+rVV10 and on the same k-points, another state, with opposed spins and no net moment, has a gap that is 0.05 eV wider. The list leaves out further states, from −0.2 up."]}}